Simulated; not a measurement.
{"formula": "Sc12Co6Rh", "space_group": "Im-3", "property": "relaxed structure and formation energy", "method": {"name": "r²SCAN", "program": "dft", "known_error": "On magnetic metals in our tests, it missed measured formation enthalpies by 0.08 eV per atom and volumes by 2% on average. Its competing phases and elements may have used any of our builds. Put on one zero, their energies agreed within 0.13 meV per atom in nine of ten, but about one magnetic run in fifty ended in another state."}, "notes": ["A learned potential took the relaxation's first steps, and DFT finished it. No distortion of lower symmetry was looked for, except any that an order of spins or orbitals brings, so the crystal may be unstable against one.", "The hull is built from a list of measured and predicted phases of these elements, in the same method. Most of those were relaxed by a learned potential and then loosely by DFT, which in a few left the potential's cell as it was.", "In our tests the cohesive energies of 22 transition metals missed by 0.4 eV per atom on average, and a compound carries its elements' errors in proportion.", "The states at the Fermi level are averaged over about 0.1 eV.", "The formation energy is relative to hcp Sc (ferromagnetic in r²SCAN, unlike the real metal; the moments lower that metal by about 40 meV per Sc atom), ferromagnetic fcc Co (lower in r²SCAN than its usual form) and fcc Rh.", "Our list of phases has no other structure of this formula, so none was compared.", "r²SCAN puts the magnetic metals Cr, Fe and Co too low in energy beside many of their compounds, so one that has been made can seem unstable, most of all where that element is among its competing phases. In our tests, the formation energies of CoSb, Co₂P, Zr₂Co, HfCo₂, FeGe, FeSi and Cr₃Si lay about 0.1 to 0.2 eV per atom above measured ones, but those of Pt's alloys with Cr or Fe (CrPt₃, FePt, FePt₃ and Fe₃Pt) lay about as far below.", "r²SCAN can give a metal moments that are too large, or that the real one lacks, and can choose the wrong order."], "values": {"formation_energy_eV_per_atom": -0.196, "energy_above_hull_meV_per_atom": 109, "cohesive_energy_eV_per_atom": 4.52, "band_gap_eV": 0.0, "states_at_fermi_level_per_eV_per_atom": 0.72, "unenhanced_sommerfeld_coefficient_mJ_per_K2_per_mol_of_atoms": 1.69, "density_g_per_cm3": 4.73, "volume_Å3_per_atom": 18.39, "magnetic_order": "ferrimagnetic", "kind_of_order_is_decided_in_this_method": true, "net_moment_μB_per_formula_unit": 0.59, "dimensions_of_bonding": 3, "is_polar": false, "nearest_neighbours_Å": {"Co–Co": 2.14, "Sc–Co": 2.48, "Sc–Rh": 3.1}, "neighbours": {"Sc": "4 Co (1 at 2.48, 2 at 2.74 and 1 at 3.12 Å), 1 Rh at 3.10 Å and 9 Sc (4 at 3.22, 4 at 3.30 and 1 at 3.42 Å)", "Co": "1 Co at 2.14 Å and 8 Sc (2 at 2.48, 4 at 2.74 and 2 at 3.12 Å)", "Rh": "12 Sc at 3.10 Å [icosahedron]"}, "lowest_mixture_of_other_formulas": [{"formula": "ScCo", "space_group": "Pm-3m", "share_of_atoms": 0.632, "formation_energy_eV_per_atom": -0.295, "structure_is_from": "the Materials Project"}, {"formula": "Sc11Rh4", "space_group": "Fm-3m", "share_of_atoms": 0.197, "formation_energy_eV_per_atom": -0.601, "structure_is_by_analogy": true}, {"formula": "Sc", "share_of_atoms": 0.171}], "energy_above_that_mixture_meV_per_atom": 109}, "structure": {"cell": {"a": 8.873}, "sites": [["Sc", "24g", 0, 0.1929, 0.2915], ["Co", "12e", 0.1207, 0, 0.5], ["Rh", "2a", 0, 0, 0]], "relaxed_in": "r²SCAN", "before_relaxation": {"source": "a calculated one from the Alexandria database", "space_group": "Im-3", "cell": {"a": 8.869}, "sites": [["Sc", "24g", 0, 0.1956, 0.2913], ["Co", "12e", 0.1214, 0, 0.5], ["Rh", "2a", 0, 0, 0]]}}, "run_times": {"relaxation_and_ground_state": ["The learned potential PET-OMat, first guess at the structure, which DFT may not use (19 atoms): 7 s on 4 vCPUs (AMD EPYC).", "r²SCAN single point, 4 runs (19 atoms): from 12 s (5×5×5 k-mesh, light settings) to 47 s (256 k-points) on 4 vCPUs (Intel Xeon), summing to 1.9 min.", "r²SCAN single point, 6 runs (spin-polarised): from 19 s (19 atoms, 5×5×5 k-mesh, light settings) to 1.9 min (38 atoms, 108 k-points, light settings) on 16 vCPUs, summing to 4.9 min.", "r²SCAN relaxation, 5 runs: from 13 s (19 atoms, 5×5×5 k-mesh, 5 steps) to 3.0 min (38 atoms, 54 k-points, spin-polarised, 7 steps) on 16 vCPUs, summing to 5.6 min.", "r²SCAN single point, 2 runs (spin-polarised, light settings): 2.2 min (38 atoms, 108 k-points) and 2.5 min (19 atoms, 5×5×5 k-mesh) on 16 vCPUs (Intel Xeon).", "r²SCAN single point with band energies (19 atoms, 256 k-points, bands at 59 k-points, spin-polarised): 19 s on 16 vCPUs (AMD EPYC).", "Together these used 4.3 vCPU-hours."]}}